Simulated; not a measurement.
{"formula": "ScVPd14", "space_group": "P4/mmm", "property": "relaxed structure and formation energy", "method": {"name": "r²SCAN", "program": "dft", "known_error": "On magnetic metals in our tests, it missed measured formation enthalpies by 0.08 eV per atom and volumes by 2% on average. Its competing phases and elements may have used any of our builds. Put on one zero, their energies agreed within 0.13 meV per atom in nine of ten, but about one magnetic run in fifty ended in another state."}, "notes": ["A learned potential took the relaxation's first steps, and DFT finished it. No distortion of lower symmetry was looked for, except any that an order of spins or orbitals brings, so the crystal may be unstable against one.", "The hull is built from a list of measured and predicted phases of these elements, in the same method. Most of those were relaxed by a learned potential and then loosely by DFT, which in a few left the potential's cell as it was.", "In our tests the cohesive energies of 22 transition metals missed by 0.4 eV per atom on average, and a compound carries its elements' errors in proportion.", "The states at the Fermi level are averaged over about 0.1 eV.", "A label such as Pd1 counts that element's sites, in the structure's order.", "The formation energy is relative to hcp Sc (ferromagnetic in r²SCAN, unlike the real metal; the moments lower that metal by about 40 meV per Sc atom), bcc V and fcc Pd (ferromagnetic in r²SCAN, unlike the real metal; the moments lower that metal by about 10 meV per Pd atom).", "Our list of phases has no other structure of this formula, so none was compared.", "r²SCAN can give a metal moments that are too large, or that the real one lacks, and can choose the wrong order."], "values": {"formation_energy_eV_per_atom": -0.302, "energy_above_hull_meV_per_atom": 25, "cohesive_energy_eV_per_atom": 4.43, "band_gap_eV": 0.0, "states_at_fermi_level_per_eV_per_atom": 1.04, "unenhanced_sommerfeld_coefficient_mJ_per_K2_per_mol_of_atoms": 2.44, "density_g_per_cm3": 10.97, "volume_Å3_per_atom": 15.01, "magnetic_order": "ferromagnetic", "kind_of_order_is_decided_in_this_method": true, "net_moment_μB_per_formula_unit": 1.25, "dimensions_of_bonding": 3, "is_polar": false, "nearest_neighbours_Å": {"Pd–Pd": 2.73, "V–Pd": 2.73, "Sc–Pd": 2.76}, "neighbours": {"Sc": "12 Pd at 2.76 Å [cuboctahedron]", "V": "12 Pd (8 at 2.73 and 4 at 2.76 Å) [cuboctahedron]", "Pd1, Pd2 and Pd3": "12 Pd at 2.76 to 2.81 Å [cuboctahedron]", "Pd4": "8 Pd at 2.75 Å, 2 Sc at 2.76 Å and 2 V at 2.76 Å [cuboctahedron]", "Pd5": "10 Pd at 2.73 to 2.81 Å, 1 V at 2.73 Å and 1 Sc at 2.76 Å [cuboctahedron]"}, "shortest_distances_of_other_pairs_Å": {"Sc–V": 3.9}, "lowest_mixture_of_other_formulas": [{"formula": "VPd8", "space_group": "I4/mmm", "share_of_atoms": 0.562, "formation_energy_eV_per_atom": -0.173, "structure_is_by_analogy": true}, {"formula": "ScPd5", "space_group": "Cmmm", "share_of_atoms": 0.25, "formation_energy_eV_per_atom": -0.607, "structure_is_from": "OQMD"}, {"formula": "ScPd8", "space_group": "I4/mmm", "share_of_atoms": 0.188, "formation_energy_eV_per_atom": -0.417, "structure_is_from": "Alexandria"}], "energy_above_that_mixture_meV_per_atom": 25}, "structure": {"cell": {"a": 5.522, "c": 7.874}, "sites": [["Sc", "1a", 0, 0, 0], ["V", "1c", 0.5, 0.5, 0], ["Pd", "1b", 0, 0, 0.5], ["Pd", "1d", 0.5, 0.5, 0.5], ["Pd", "2e", 0, 0.5, 0.5], ["Pd", "2f", 0, 0.5, 0], ["Pd", "8r", 0.2528, 0.2528, 0.2453]], "relaxed_in": "r²SCAN", "before_relaxation": {"source": "a calculated one from the Alexandria database", "space_group": "P4/mmm", "cell": {"a": 5.599, "c": 7.854}, "sites": [["Sc", "1a", 0, 0, 0], ["V", "1c", 0.5, 0.5, 0], ["Pd", "1b", 0, 0, 0.5], ["Pd", "1d", 0.5, 0.5, 0.5], ["Pd", "2e", 0, 0.5, 0.5], ["Pd", "2f", 0, 0.5, 0], ["Pd", "8r", 0.2536, 0.2536, 0.2445]]}}, "run_times": {"relaxation_and_ground_state": ["The learned potential PET-OMat, first guess at the structure, which DFT may not use (16 atoms): 10 s on 4 vCPUs (AMD EPYC).", "r²SCAN single point, 4 runs (16 atoms): from 27 s (245 k-points, light settings) to 60 s (200 k-points, spin-polarised, light settings) on 4 vCPUs (Intel Xeon), summing to 2.9 min.", "r²SCAN single point, 13 runs (spin-polarised): from 16 s (16 atoms, 245 k-points, light settings) to 7.7 min (64 atoms, 288 k-points) on 16 vCPUs, summing to 19 min.", "r²SCAN relaxation (16 atoms, 150 k-points, spin-polarised, 5 steps): 40 s on 16 vCPUs (Intel Xeon).", "r²SCAN single point with band energies (16 atoms, 1,152 k-points, bands at 100 k-points, spin-polarised): 95 s on 16 vCPUs (Intel Xeon).", "Together these used 5.9 vCPU-hours."]}}